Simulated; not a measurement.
{"series": "Guests put into the same voids of amorphous Ta₄N, in which only the guest changes", "guest": "Nb", "host": "amorphous Ta₄N", "what": "One extra Nb atom, put in turn into each cell's roomiest void and the roomiest that lies 4.5 Å or more from that, and the lowest way that was found out of the place in which it comes to rest. That can be the site of a host atom, which it has pushed away. These are single hops, often uphill or with neighbours moving too, and not a path across the film.", "method": "Plane-wave PAW DFT in our DFT code, in neutral cells at the host's own lattice, with a Gaussian smearing of 0.1 eV and no vibrational terms. r²SCAN relaxed the atoms to about 0.025 eV/Å, and ran climbing-image elastic bands to 0.06, at the one k-point (¼, ¼, ¼) and without the program's default test that a top has only one unstable direction. Its energies are single points with a search for lower electronic states, on a shifted 2×2×2 mesh, with a smooth cutoff centred on 510 eV, and are extrapolated to no smearing. PBEsol and RPBE have the same structures, scaled to the host's volume in that functional, with no relaxation or search of their own, so a very low barrier can come out negative. They start from r²SCAN's state, or for a foreign guest from V to Ni afresh, with a moment on it.", "search": "The learned potential PET-MAD-S 1.6 let the guest fall, up to six times, to any lower state that it found within 2 Å or behind a barrier under 0.3 eV. It then pulled it in up to 16 directions until it rested in a well 2 Å or more away, and relaxed up to six of those paths. r²SCAN ran up to four of the lowest. From r²SCAN's start, another learned potential then made bands to up to 32 points around the guest, and r²SCAN ran up to three of the lowest. Where r²SCAN met a lower start, both searches proposed again from there, for up to six rounds in all. r²SCAN's lowest band from the last start that moves the guest 1.8 Å or more is given, with any that ends in a well preferred. In 2 of the voids a like guest's result pointed to a much lower path or site, so its path, or its whole structure with this guest in its place, was tried too, with more rounds from any lower start. ", "definitions": "The solution energy is the cell's with the guest, less the host's and that of an atom of the guest's element. Where the host relaxed to a lower state once the guest was taken out, that state is the reference (host_settled_by_eV). The barrier is the path's top over its start, and the top over the element is the sum of those two. Any settling of the glass along the path counts in its top and end. An element's reference is its crystal, relaxed in each functional: body-centred cubic Nb. A rate is (kT/h) exp(−barrier/kT), with that prefactor assumed, for a guest that is already at the start. It ignores the hop back, and so is no rate of diffusion. Neighbours lie within 0.45 Å of the sum of the two covalent radii. Charges and volumes are Bader's, and are null where the program warned of unstable basins at or beside the guest, and for Be, whose charges proved erratic. Moments are Hirshfeld's, and in a host that is otherwise no magnet a small one on the cell alone may be an artefact. atoms_near lists those within 3.6 Å of the guest, by their x, y and z from it in Å. band is at the one k-point, and gives each image's distance of the guest from its start in Å, and its energy in eV. Of the other bands, an unfinished one was usually stopped as too high, so its top is no saddle, and one to no well ends under 0.05 eV below its top. band's_warnings are the program's own codes. estimated_change_at_a_relaxed_volume_eV comes from the pressures and the bulk modulus, and isn't included in any value.", "lab_check": "This missed its check. It rests on three loose measurements of Cu's activation energy, with a mark of 25% on average. The last probably includes the energy of solution, and our mean top over the element is 58% under it. We found no value that we could use for amorphous Ta–N, Ta–Si–N, Ti–Si–N, W–N or a carbide. In 32 scored cases in metallic glasses the same barrier was on average 53% off, and too low in all. So these single hops' barriers and rates shouldn't be taken for those of long-range diffusion. No solution energy was checked.", "known_errors": "Sites differ, so in nitrides and carbides a case's mean solution energy has a standard error of about 0.24 eV (34% of its typical size), and its mean barrier one of 0.23 eV (18%). In other hosts those are 0.16 eV (26%) and 0.18 eV (16%). A missed path leaves a barrier too high, and a missed site leaves a solution energy too high and usually its barrier too low. A settling of the glass that no run exposed counts as binding, and leaves a solution energy too low. The later rounds of the search lowered the first round's top by over 0.1 eV in 161 of 791 voids. In 5% of hops the motion across the top is chiefly the host's, so the barrier of the guest's own step may differ. In 15 cases, a search twice as hard from another seed moved 90 solution energies by a mean of 0.24 eV (31% of their mean size): 22 down and 14 up by over 0.1 eV, and at worst by 2.0. It moved 88 barriers by a mean of 0.29 eV (22% of their mean size): 22 down and 24 up by over 0.1 eV, and at worst by 2.5. It moved those 15 cases' mean barriers by a mean of 0.16 eV (12% of their mean size). Going from the one k-point to the mesh moved 1309 barriers of voids and vacancies by a mean of 0.05 eV (5% of their mean size), and a 3×3×3 mesh then moved 16 voids' barriers by a mean of 0.02 eV (1% of their mean size). VASP's r²SCAN, on the same structures, differed from 23 barriers by a mean of 0.005 eV (0.5% of their mean size). The test of a top's order left 13 voids' barriers unchanged, 12 of them in metallic glasses. Three more, in trial cells of nitrides, gave no comparison, as the repeat found a lower start. No larger cell was tried.", "the_host": {"cells": "3 periodic cells with no surface, chosen from four or five for a low energy and no strong Bragg peak, though so small a cell can be partly ordered or demixed. Learned potentials quenched them from the melt (NEP89, under 1 GPa, at about 200 K/ps; PET-MAD-S 1.6 at about 300 K/ps), with springs to keep hot anions from pairing. The learned PET-MAD-S 1.6 annealed each briefly and kept whichever of 650 or more local disturbances, swaps of unlike atoms among them, lowered it, and r²SCAN relaxed it to about zero stress. Such a glass can still settle further, and a deposited film can be more porous, less pure or crystalline.", "atoms_in_a_cell": {"N": 20, "Ta": 80}, "in_r²SCAN_without_spin": {"density_g_cm3": 15.5, "one_cell's_rough_bulk_modulus_GPa": 220, "states_at_the_Fermi_level_per_eV_and_atom": 0.56, "mean_Bader_charges_e": {"N": -1.79, "Ta": 0.45}}}, "over_the_voids": {"solution_energy_eV": {"count": 6, "mean": {"r²SCAN": -0.09, "PBEsol": -0.1, "RPBE": -0.01}, "r²SCAN's_range": [-0.6, 0.64], "r²SCAN's_standard_error": 0.19, "methods'_agreement_beyond_0.05_eV": {"on_each_member's_sign": {"agree": 6, "disagree": 0}, "on_each_pair's_order": {"agree": 13, "disagree": 0, "too_close_to_tell": 2}}}, "barrier_eV": {"count": 6, "mean": {"PBEsol": 2.49, "RPBE": 2.36}, "r²SCAN's_range": [1.9], "r²SCAN's_standard_error": 0.23, "methods'_agreement_beyond_0.05_eV": {"on_each_member's_sign": {"agree": 6, "disagree": 0}, "on_each_pair's_order": {"agree": 14, "disagree": 1}}}, "top_over_the_element_eV": {"count": 6, "mean": {"PBEsol": 2.38, "RPBE": 2.35}, "r²SCAN's_range": [1.59], "r²SCAN's_standard_error": 0.24, "methods'_agreement_beyond_0.05_eV": {"on_each_member's_sign": {"agree": 6, "disagree": 0}, "on_each_pair's_order": {"agree": 12, "disagree": 3}}}}, "voids": [{"cell": 1, "doubts": ["Some of these results are doubtful; see the notes after them."], "solution_energy_eV": {"r²SCAN": -0.43, "PBEsol": -0.42, "RPBE": -0.36}, "barrier_eV": {"r²SCAN": 2.02, "PBEsol": 1.9, "RPBE": 1.91}, "top_over_the_element_eV": {"r²SCAN": 1.59, "PBEsol": 1.48, "RPBE": 1.55}, "end_over_start_eV": {"r²SCAN": 0.84, "PBEsol": 0.78, "RPBE": 0.9}, "log10_of_the_hop's_rate_per_s": {"100 °C": {"r²SCAN": -14.4, "PBEsol": -12.8, "RPBE": -12.9, "spread": 1.6}, "400 °C": {"r²SCAN": -2.0, "PBEsol": -1.1, "RPBE": -1.1, "spread": 0.9}}, "in_r²SCAN": {"start's_distance_from_the_void_Å": 1.0, "at_the_start": {"neighbours": {"N": {"count": 2, "shortest_Å": 2.24, "mean_Å": 2.25}, "Ta": {"count": 12, "shortest_Å": 2.62, "mean_Å": 3.03}}, "charge_e": 0.46, "volume_Å³": 15.6, "moment_μB": 0.0, "atoms_near": "N 1.11 0.01 -1.95; N -1.55 1.17 1.14; Ta -0.97 -2.22 1.00; Ta -0.96 0.26 -2.53; Ta -1.07 2.53 -0.31; Ta 2.75 -0.27 -0.54; Ta 1.63 2.21 0.88; Ta -2.95 0.27 -0.22; Ta 0.78 -2.08 -2.15; Ta 1.44 -1.08 2.60; N 1.17 1.01 2.77; Ta -1.00 0.40 3.01; Ta 1.43 2.14 -2.03; Ta 1.83 -2.78 0.29; Ta -2.05 -2.22 -1.72; N -0.60 -1.75 3.02"}, "host_atoms_displaced_over_1_Å_at_the_start": {"N": 1}, "rise_in_the_cell's_pressure_on_insertion_GPa": 2.29, "estimated_change_at_a_relaxed_volume_eV": {"solution_energy": -0.11, "barrier": -0.05}, "at_the_top": {"neighbours": {"N": {"count": 2, "shortest_Å": 2.19, "mean_Å": 2.31}, "Ta": {"count": 11, "shortest_Å": 2.67, "mean_Å": 3.02}}, "charge_e": 0.48, "volume_Å³": 16.8, "moment_μB": 0.0}, "moving_most_across_the_top": "Ta, 3.1 Å from the guest", "at_the_end": {"neighbours": {"N": {"count": 1, "shortest_Å": 2.23, "mean_Å": 2.23}, "Ta": {"count": 11, "shortest_Å": 2.69, "mean_Å": 3.07}}, "charge_e": 0.6, "volume_Å³": 16.8, "moment_μB": 0.0}, "jump_Å": 2.49, "neighbours_left_behind": 7, "other_atoms_that_moved_over_1_Å": ["Ta 2.5", "Ta 1.7", "Ta 1.4", "N 1.1"], "band": [[0.0, 0.0], [0.2, 0.51], [0.2, 0.36], [0.5, 0.52], [0.7, 1.58], [0.8, 1.92], [0.8, 1.49], [0.9, 0.76], [1.1, 0.96], [2.0, 1.22], [2.5, 0.89]], "band's_warnings": ["neb_end_point"], "other_bands'_tops_eV": ["1.92", "2.72", "3.02 (unfinished)", "3.14 (unfinished)", "3.25 (unfinished)", "3.36 (unfinished)", "3.70 (unfinished)"], "moved_with_spin": false, "rise_in_the_cell's_pressure_from_start_to_top_GPa": 0.45}, "notes_on_the_results": {"doubts": ["The motion across the top is chiefly that of other atoms, so the barrier of the hopping atom's own step may differ."]}}, {"cell": 1, "solution_energy_eV": {"r²SCAN": -0.6, "PBEsol": -0.63, "RPBE": -0.45}, "barrier_eV": {"RPBE": 2.95}, "top_over_the_element_eV": {"RPBE": 2.5}, "end_over_start_eV": {"PBEsol": 2.0, "RPBE": 1.89}, "log10_of_the_hop's_rate_per_s": {"100 °C": {"r²SCAN": -30.5, "PBEsol": -28.6, "RPBE": -27.0, "spread": 3.5}, "400 °C": {"r²SCAN": -10.9, "PBEsol": -9.9, "RPBE": -9.0, "spread": 1.9}}, "in_r²SCAN": {"start's_distance_from_the_void_Å": 0.9, "at_the_start": {"neighbours": {"N": {"count": 1, "shortest_Å": 2.47, "mean_Å": 2.47}, "Ta": {"count": 13, "shortest_Å": 2.68, "mean_Å": 3.07}}, "charge_e": 0.3, "volume_Å³": 16.9, "moment_μB": 0.0, "atoms_near": "N -0.24 -2.45 0.13; Ta -1.98 1.81 0.04; Ta 1.32 0.17 2.46; Ta -2.29 -1.64 0.25; Ta 1.84 0.43 -2.11; Ta 2.04 -1.99 -0.19; Ta -1.75 0.17 2.43; Ta 1.66 2.58 -0.14; Ta -0.55 2.03 -2.30; Ta -0.12 -2.38 -2.00; Ta 3.22 0.36 0.44; Ta -0.22 -2.41 2.25; Ta -2.94 -0.02 -1.88; N 1.91 -1.82 -2.31; Ta -0.28 2.99 1.94"}, "host_atoms_displaced_over_1_Å_at_the_start": {"N": 1, "Ta": 2}, "rise_in_the_cell's_pressure_on_insertion_GPa": 1.42, "estimated_change_at_a_relaxed_volume_eV": {"solution_energy": -0.04, "barrier": -0.07}, "at_the_top": {"neighbours": {"N": {"count": 2, "shortest_Å": 2.15, "mean_Å": 2.29}, "Ta": {"count": 9, "shortest_Å": 2.68, "mean_Å": 2.92}}, "charge_e": 0.54, "volume_Å³": 17.0, "moment_μB": 0.0, "atoms_near": "N -1.63 -1.40 0.10; N 0.49 -0.47 -2.34; Ta 1.99 1.71 0.54; Ta -0.10 1.53 2.34; Ta -1.46 -1.20 -2.05; Ta 0.56 1.74 -2.11; Ta 2.77 -0.83 0.00; Ta 1.37 -0.94 2.45; Ta -1.55 -1.21 2.29; Ta -0.34 -3.12 0.32; Ta -3.17 0.03 0.13"}, "moving_most_across_the_top": "the guest", "at_the_end": {"neighbours": {"N": {"count": 2, "shortest_Å": 2.07, "mean_Å": 2.16}, "Ta": {"count": 13, "shortest_Å": 2.71, "mean_Å": 3.11}}, "charge_e": 0.63, "volume_Å³": 15.6, "moment_μB": 0.0}, "jump_Å": 2.84, "neighbours_left_behind": 6, "other_atoms_that_moved_over_1_Å": ["Ta 2.7", "Ta 2.2", "N 1.2", "N 1.1"], "band": [[0.0, 0.0], [0.2, 0.58], [0.5, 0.52], [0.6, 0.63], [0.8, 0.89], [1.3, 2.17], [1.9, 3.12], [2.4, 2.71], [2.8, 2.4], [2.8, 2.32], [2.8, 2.09]], "other_bands'_tops_eV": ["3.59 (unfinished)", "3.77 (unfinished)", "4.48 (unfinished)", "6.07 (unfinished)", "4.52 (unfinished)"], "moved_with_spin": false, "rise_in_the_cell's_pressure_from_start_to_top_GPa": 0.83}}, {"cell": 2, "solution_energy_eV": {"r²SCAN": 0.64, "PBEsol": 0.4, "RPBE": 0.64}, "barrier_eV": {"r²SCAN": 1.9, "PBEsol": 1.95, "RPBE": 1.92}, "top_over_the_element_eV": {"r²SCAN": 2.53, "PBEsol": 2.35, "RPBE": 2.56}, "end_over_start_eV": {"r²SCAN": 1.31, "PBEsol": 1.54, "RPBE": 1.27}, "log10_of_the_hop's_rate_per_s": {"100 °C": {"r²SCAN": -12.7, "PBEsol": -13.5, "RPBE": -13.0, "spread": 0.8}, "400 °C": {"r²SCAN": -1.1, "PBEsol": -1.5, "RPBE": -1.2, "spread": 0.4}}, "in_r²SCAN": {"start's_distance_from_the_void_Å": 0.9, "at_the_start": {"neighbours": {"N": {"count": 3, "shortest_Å": 2.19, "mean_Å": 2.29}, "Ta": {"count": 10, "shortest_Å": 2.64, "mean_Å": 2.96}}, "charge_e": 0.61, "volume_Å³": 14.8, "moment_μB": 0.0}, "host_atoms_displaced_over_1_Å_at_the_start": {}, "rise_in_the_cell's_pressure_on_insertion_GPa": 1.65, "estimated_change_at_a_relaxed_volume_eV": {"solution_energy": -0.06, "barrier": -0.07}, "at_the_top": {"neighbours": {"N": {"count": 3, "shortest_Å": 2.14, "mean_Å": 2.31}, "Ta": {"count": 13, "shortest_Å": 2.58, "mean_Å": 3.24}}, "charge_e": 0.89, "volume_Å³": 15.9, "moment_μB": 0.0}, "moving_most_across_the_top": "Ta, 3.0 Å from the guest", "at_the_end": {"neighbours": {"N": {"count": 2, "shortest_Å": 2.51, "mean_Å": 2.64}, "Ta": {"count": 10, "shortest_Å": 2.75, "mean_Å": 2.98}}, "charge_e": 0.29, "volume_Å³": 17.4, "moment_μB": 0.0}, "jump_Å": 2.14, "neighbours_left_behind": 6, "other_atoms_that_moved_over_1_Å": ["Ta 2.5", "Ta 1.8"], "band": [[0.0, 0.0], [0.3, 0.15], [0.5, 0.33], [0.7, 0.72], [0.7, 1.03], [0.8, 1.53], [1.0, 1.76], [1.0, 1.64], [1.2, 1.56], [1.8, 1.49], [2.1, 1.22]], "other_bands'_tops_eV": ["1.89 (unfinished)", "3.63 (unfinished)", "3.76 (unfinished)", "3.95 (unfinished)"], "moved_with_spin": false, "rise_in_the_cell's_pressure_from_start_to_top_GPa": 0.73}}, {"cell": 2, "solution_energy_eV": {"r²SCAN": -0.13, "PBEsol": -0.05, "RPBE": -0.08}, "barrier_eV": {"r²SCAN": 2.23, "PBEsol": 2.17, "RPBE": 2.12}, "top_over_the_element_eV": {"r²SCAN": 2.1, "PBEsol": 2.11, "RPBE": 2.04}, "end_over_start_eV": {"r²SCAN": 1.77, "PBEsol": 1.57, "RPBE": 1.62}, "log10_of_the_hop's_rate_per_s": {"100 °C": {"r²SCAN": -17.2, "PBEsol": -16.4, "RPBE": -15.8, "spread": 1.4}, "400 °C": {"r²SCAN": -3.6, "PBEsol": -3.1, "RPBE": -2.7, "spread": 0.9}}, "in_r²SCAN": {"start's_distance_from_the_void_Å": 0.4, "at_the_start": {"neighbours": {"Ta": {"count": 12, "shortest_Å": 2.51, "mean_Å": 2.95}}, "charge_e": -0.26, "volume_Å³": 17.1, "moment_μB": 0.0, "atoms_near": "Ta -2.31 -0.60 0.75; Ta -0.08 -2.29 -1.34; Ta -0.76 2.14 1.40; Ta 2.06 -0.06 -1.71; Ta 1.86 -1.84 1.00; Ta -2.14 1.51 -1.08; Ta 2.30 1.22 1.20; Ta 0.79 2.73 -0.70; Ta 0.63 -0.18 2.97; Ta -0.24 1.03 -3.05; Ta -0.85 -2.79 1.83"}, "host_atoms_displaced_over_1_Å_at_the_start": {}, "rise_in_the_cell's_pressure_on_insertion_GPa": 2.26, "estimated_change_at_a_relaxed_volume_eV": {"solution_energy": -0.12, "barrier": -0.07}, "at_the_top": {"neighbours": {"N": {"count": 1, "shortest_Å": 2.4, "mean_Å": 2.4}, "Ta": {"count": 14, "shortest_Å": 2.51, "mean_Å": 3.18}}, "charge_e": 0.32, "volume_Å³": 16.9, "moment_μB": 0.0}, "moving_most_across_the_top": "Ta, 2.5 Å from the guest", "at_the_end": {"neighbours": {"N": {"count": 1, "shortest_Å": 2.28, "mean_Å": 2.28}, "Ta": {"count": 13, "shortest_Å": 2.8, "mean_Å": 3.1}}, "charge_e": 0.57, "volume_Å³": 17.0, "moment_μB": 0.0}, "jump_Å": 2.46, "neighbours_left_behind": 6, "other_atoms_that_moved_over_1_Å": ["Ta 2.9", "Ta 1.9"], "band": [[0.0, 0.0], [0.3, 0.35], [0.6, 0.92], [1.0, 1.8], [1.4, 2.23], [1.6, 2.12], [1.6, 1.96], [1.8, 1.87], [2.0, 1.97], [2.3, 1.91], [2.5, 1.76]], "other_bands'_tops_eV": ["3.21 (unfinished)", "6.36 (unfinished)", "6.55 (unfinished)"], "moved_with_spin": false, "rise_in_the_cell's_pressure_from_start_to_top_GPa": 0.56}}, {"cell": 3, "solution_energy_eV": {"r²SCAN": -0.31, "PBEsol": -0.34, "RPBE": -0.12}, "barrier_eV": {"r²SCAN": 2.8, "PBEsol": 2.84, "RPBE": 2.48}, "top_over_the_element_eV": {"r²SCAN": 2.48, "PBEsol": 2.5, "RPBE": 2.36}, "end_over_start_eV": {"r²SCAN": 2.62, "PBEsol": 2.7, "RPBE": 2.33}, "log10_of_the_hop's_rate_per_s": {"100 °C": {"r²SCAN": -24.9, "PBEsol": -25.5, "RPBE": -20.6, "spread": 4.9}, "400 °C": {"r²SCAN": -7.8, "PBEsol": -8.1, "RPBE": -5.4, "spread": 2.7}}, "in_r²SCAN": {"start's_distance_from_the_void_Å": 0.8, "at_the_start": {"neighbours": {"N": {"count": 2, "shortest_Å": 2.12, "mean_Å": 2.13}, "Ta": {"count": 12, "shortest_Å": 2.69, "mean_Å": 3.04}}, "charge_e": 0.7, "volume_Å³": 15.2, "moment_μB": 0.0, "atoms_near": "N 2.06 -0.51 0.03; N -1.05 1.16 -1.48; Ta -1.37 -2.30 0.32; Ta 2.20 1.62 -0.09; Ta -0.10 1.93 2.11; Ta -2.20 0.13 1.87; Ta -0.91 -0.48 -2.79; Ta 1.59 -2.51 0.28; Ta -2.99 0.36 -0.91; Ta 0.79 1.66 -2.55; Ta -1.28 2.93 -0.38; Ta 2.35 -0.20 2.24; Ta 2.26 -0.69 -2.26; Ta -0.22 -1.80 2.78"}, "host_atoms_displaced_over_1_Å_at_the_start": {"N": 2, "Ta": 4}, "rise_in_the_cell's_pressure_on_insertion_GPa": 1.6, "estimated_change_at_a_relaxed_volume_eV": {"solution_energy": -0.06, "barrier": -0.1}, "at_the_top": {"neighbours": {"N": {"count": 1, "shortest_Å": 2.13, "mean_Å": 2.13}, "Ta": {"count": 11, "shortest_Å": 2.69, "mean_Å": 2.99}}, "charge_e": 0.61, "volume_Å³": 16.2, "moment_μB": 0.0, "atoms_near": "N 0.41 -2.08 0.21; Ta -0.96 0.07 -2.51; Ta 0.77 1.06 2.55; Ta 2.74 -0.32 0.99; Ta -1.89 0.47 2.21; Ta 2.20 0.34 -1.94; Ta 0.44 -1.81 2.32; Ta -0.92 2.68 0.93; N -2.67 -0.33 -1.33; Ta 0.25 2.32 -1.91; Ta 0.58 -2.29 -1.92; Ta 1.94 2.40 0.33; Ta -3.06 1.44 -0.32"}, "moving_most_across_the_top": "Ta, 2.9 Å from the guest", "at_the_end": {"neighbours": {"N": {"count": 1, "shortest_Å": 2.07, "mean_Å": 2.07}, "Ta": {"count": 12, "shortest_Å": 2.77, "mean_Å": 3.08}}, "charge_e": 0.62, "volume_Å³": 16.6, "moment_μB": 0.0}, "jump_Å": 2.54, "neighbours_left_behind": 7, "other_atoms_that_moved_over_1_Å": ["Ta 3.1", "Ta 2.2", "Ta 1.1"], "band": [[0.0, 0.0], [0.1, 0.29], [0.3, 0.6], [0.4, 1.09], [0.8, 1.75], [1.3, 2.27], [2.1, 2.61], [2.3, 2.78], [2.4, 3.04], [2.5, 2.81], [2.5, 2.68]], "other_bands'_tops_eV": ["3.39", "3.40 (unfinished)", "4.96 (unfinished)", "5.59 (unfinished)"], "proposed_paths_that_gave_no_band": 1, "moved_with_spin": false, "rise_in_the_cell's_pressure_from_start_to_top_GPa": 1.06}}, {"cell": 3, "took_the_site_of_a_host_atom": "Ta", "solution_energy_eV": {"r²SCAN": 0.27, "PBEsol": 0.42, "RPBE": 0.29}, "end_over_start_eV": {"r²SCAN": -0.75, "PBEsol": -0.89, "RPBE": -0.57}, "log10_of_the_hop's_rate_per_s": {"100 °C": {"r²SCAN": -28.6, "PBEsol": -27.4, "RPBE": -25.0, "spread": 3.6}, "400 °C": {"r²SCAN": -9.8, "PBEsol": -9.2, "RPBE": -7.9, "spread": 1.9}}, "in_r²SCAN": {"start's_distance_from_the_void_Å": 2.3, "at_the_start": {"neighbours": {"N": {"count": 1, "shortest_Å": 2.25, "mean_Å": 2.25}, "Ta": {"count": 14, "shortest_Å": 2.84, "mean_Å": 3.2}}, "charge_e": 0.63, "volume_Å³": 17.3, "moment_μB": 0.0, "atoms_near": "N -1.60 1.40 0.73; Ta 1.73 -0.54 -2.19; Ta 1.40 -0.66 2.50; Ta -2.18 -2.02 0.28; Ta 2.37 1.62 1.07; Ta 1.41 -2.66 0.54; Ta -2.09 0.12 2.30; Ta -1.63 2.42 -1.06; Ta -0.12 2.22 2.19; Ta -0.09 -2.63 -1.69; N -2.27 0.75 -2.04; Ta -0.47 0.74 -3.10; Ta -3.37 0.44 -0.20; Ta -0.68 -2.46 2.49; Ta 1.17 2.72 -2.01"}, "host_atoms_displaced_over_1_Å_at_the_start": {"N": 2, "Ta": 7}, "rise_in_the_cell's_pressure_on_insertion_GPa": 2.7, "estimated_change_at_a_relaxed_volume_eV": {"solution_energy": -0.16, "barrier": -0.11}, "at_the_top": {"neighbours": {"Ta": {"count": 11, "shortest_Å": 2.42, "mean_Å": 2.94}}, "charge_e": -0.3, "volume_Å³": 17.7, "moment_μB": 0.0, "atoms_near": "Ta 0.68 0.72 -2.21; Ta 0.47 -1.31 2.11; Ta -1.65 0.65 1.91; Ta 0.27 -2.50 -0.86; Ta 0.05 2.73 -0.11; Ta -2.13 1.29 -1.55; Ta -2.19 -1.95 0.64; Ta 2.80 1.64 0.21; Ta 2.91 -1.12 -0.96; N 1.40 2.55 -1.56; Ta 0.95 1.77 2.63"}, "moving_most_across_the_top": "the guest", "at_the_end": {"neighbours": {"N": {"count": 1, "shortest_Å": 2.41, "mean_Å": 2.41}, "Ta": {"count": 12, "shortest_Å": 2.63, "mean_Å": 3.09}}, "charge_e": 0.25, "volume_Å³": 17.5, "moment_μB": 0.0}, "jump_Å": 3.75, "neighbours_left_behind": 11, "other_atoms_that_moved_over_1_Å": ["Ta 2.9", "Ta 2.4", "Ta 1.6", "Ta 1.5", "N 1.4", "Ta 1.1"], "band": [[0.0, 0.0], [0.6, 1.08], [1.1, 1.95], [1.8, 1.64], [2.2, 1.07], [2.8, 2.32], [3.7, 2.94], [4.2, 1.74], [4.1, -0.34], [3.7, -0.9], [3.8, -0.75]], "band's_warnings": ["neb_end_point"], "moved_with_spin": false, "rise_in_the_cell's_pressure_from_start_to_top_GPa": 0.81}}], "run_times": ["a search for paths on the learned potential PET-MAD-S 1.6 (101 atoms): 4,096 s on 16 vCPUs (AMD EPYC).", "r²SCAN relaxations and elastic bands in our DFT code, for a guest in a void, 17 runs (101 atoms): 47 to 139 s each on one H100.", "searches for saddles and their ends with a learned potential, and not DFT, 7 runs (101 atoms): 13 to 57 s each on one shared H100.", "searches for lower electronic states, and single points in r²SCAN, PBEsol and RPBE, in our DFT code, 7 runs (100 to 101 atoms): 65 to 178 s each on one H100.", "a search for paths on the learned potential PET-MAD-S 1.6, 2 runs (101 atoms): 2,023 to 2,155 s each on 4 vCPUs (AMD EPYC).", "r²SCAN relaxation of an element's crystal in our DFT code (1 atoms): 9 s on 8 vCPUs (AMD EPYC).", "PBEsol relaxation of an element's crystal in our DFT code (1 atoms): 7 s on 8 vCPUs (AMD EPYC).", "RPBE relaxation of an element's crystal in our DFT code (1 atoms): 6 s on 8 vCPUs (AMD EPYC).", "searches for lower electronic states, and single points in r²SCAN, PBEsol and RPBE, in our DFT code, 2 runs (100 atoms): 51 to 53 s each on one H200."]}